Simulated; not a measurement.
{"formula": "ZnSe", "space_group": "F-43m", "property": "relaxed structure and ground state", "method": {"name": "PBE+D3", "program": "dft", "in_general": "The crystal is relaxed with density functional theory in a plane-wave PAW code, using PBE+D3, with spin. That is PBE, a GGA functional, with the D3(BJ) correction for dispersion forces. DFT starts from a learned potential's guess (PET-MAD or PET-OMat) where that lies near the starting structure, and from the starting structure too where the guess goes far. A few collinear magnetic orders are tried wherever a moment survives, and the relaxation keeps the starting symmetry unless such an order lowers it. All this is at 0 K, for perfectly ordered crystals, without zero-point energy, spin–orbit coupling or a Hubbard U."}, "values": {"volume_Å3_per_atom": 22.61, "density_g_per_cm3": 5.3, "formation_energy_eV_per_atom": -0.66, "band_gap_eV": 1.31, "least_direct_gap_eV": 1.31, "magnetic_order": "none"}, "structure": {"cell": {"a": 5.656}, "sites": [["Zn", "4a", 0, 0, 0], ["Se", "4c", 0.25, 0.25, 0.25]], "relaxed_in": "PBE+D3", "starting_structure": "a measured one from the Crystallography Open Database", "before_relaxation": {"space_group": "F-43m", "cell": {"a": 5.668}, "sites": [["Zn", "4a", 0, 0, 0], ["Se", "4c", 0.25, 0.25, 0.25]]}}, "measured": ["Measured at an unlisted temperature: a = 5.668 Å (Wyckoff, Crystal Structures, volume 1, 1963; COD 9008857). The relaxed volume is 0.6% smaller."], "notes_on_the_results": {"notes": ["Relaxed ZnSe: space group F-43m, 2 atoms in the primitive cell, 22.61 Å³ per atom, 5.30 g/cm³", "Neighbours: Zn has 4 Se at 2.45 Å [ZnSe₄ tetrahedron]. Se has 4 Zn at 2.45 Å. The shortest Zn–Zn distance is 4.00 Å.", "Formation energy: −0.660 eV per atom, from hcp Zn (space group P6_3/mmc) and trigonal Se (space group P3_121).", "Magnetism: no moments survive from a start with parallel spins.", "Band gap (PBE+D3): 1.31 eV, direct, at Γ."]}, "run_times": {"this_calculation": ["PBE+D3 single point, 2 runs (2 atoms): 4 s (1,024 k-points) and 6 s (6×6×6 k-mesh, spin-polarised) on 4 vCPUs (Intel Xeon).", "PBE+D3 relaxation (2 atoms, 6×6×6 k-mesh, 4 steps): 10 s on 4 vCPUs (Intel Xeon).", "PBE+D3 single point with band energies, 2 runs (2 atoms, 6×6×6 k-mesh): 4 s (bands at 2 k-points) and 5 s (bands at 68 k-points) on 4 vCPUs (Intel Xeon).", "s-dftd3, D3 dispersion energies at several volumes (2 atoms): 1 s on 4 vCPUs (AMD EPYC).", "Together these used 2.0 vCPU-minutes."]}}